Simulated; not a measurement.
{"formula": "KBi(IO3)3(OH)", "space_group": "P-1", "property": "refractive index and optical absorption", "method": {"name": "r²SCAN with spin–orbit coupling, by independent particles, with the shift that would give HSE06's gap without the coupling, and without excitons, local fields or phonons", "program": "dft", "known_error": "In our tests it missed 15 measured gaps of compounds of Tl, Pb or Bi by 0.4 eV on average, mostly too low, and eight refractive indices were 4% too high."}, "notes": ["Each transition is smeared by 0.1 eV, which limits how well an onset is placed.", "Local fields, which are strong in a molecule or a molecular ion, would lower the index most along its bonds, and can halve the birefringence.", "The remaining notes are on the crystal's structure and ground state.", "With spin–orbit coupling a gap in r²SCAN is usually too narrow, so it needn't be nearer the real one than the gap without."], "caution": "The crystal's structure or ground state is in some doubt; see the notes after the results.", "structure": {"cell": {"a": 7.359, "b": 8.173, "c": 8.895, "alpha": 100.13, "beta": 93.33, "gamma": 107.84}, "sites": [["K", "2i", 0.1706, 0.1241, 0.3762], ["Bi", "2i", 0.3697, 0.0595, 0.7673], ["H", "2i", 0.1948, 0.2773, 0.6842], ["I", "2i", 0.0465, 0.7415, 0.0066], ["I", "2i", 0.2305, 0.6548, 0.4204], ["I", "2i", 0.4882, 0.607, 0.8348], ["O", "2i", 0.1271, 0.5756, 0.8924], ["O", "2i", 0.1195, 0.9155, 0.8952], ["O", "2i", 0.1429, 0.1596, 0.7018], ["O", "2i", 0.1982, 0.8453, 0.5472], ["O", "2i", 0.2357, 0.5122, 0.5526], ["O", "2i", 0.2357, 0.8231, 0.1665], ["O", "2i", 0.2791, 0.4038, 0.2192], ["O", "2i", 0.4378, 0.3219, 0.9568], ["O", "2i", 0.4876, 0.7547, 0.4093], ["O", "2i", 0.4852, 0.1787, 0.2029]], "relaxed_in": "r²SCAN", "starting_structure": "a measured one from the Crystallography Open Database"}, "values": {"refractive_index_at_long_wavelengths": 2.03, "electronic_permittivity": 4.13, "refractive_index_at_589_nm": 2.1, "refractive_index_at_589_nm_by_polarisation": {"at 33° from a": 2.0, "at 29° from c": 2.12, "at 13° from b": 2.18}, "birefringence_at_long_wavelengths": 0.156, "birefringence_at_589_nm": 0.175, "abbe_number": 20, "onset_of_direct_absorption_at_1_per_μm_eV": 4.11, "onset_above_band_gap_eV": 0.04, "onset_of_direct_absorption_at_10_per_μm_eV": 4.19, "direct_absorption_at_589_nm_per_μm": 0, "efficiency_of_an_ideal_solar_cell_0.5_μm_thick_by_direct_absorption_percent": 0.0}, "ground_state": {"method": "r²SCAN", "program": "dft", "energy_above_hull_meV_per_atom": 11, "magnetic_order": "none"}, "notes_on_the_results": {"notes": ["Every transition is moved up by 0.80 eV, which without the coupling would make the least direct gap 4.44 eV, as in HSE06. The coupling narrows r²SCAN's least direct gap by 0.33 eV, to 3.30 eV, which the shift makes 4.11 eV. It narrows r²SCAN's band gap by 0.36 eV, and the same change turns the 4.43 eV in HSE06 into 4.07 eV.", "All polarisations reach 1 per μm together, at 4.11 eV.", "Up to 11 eV, the mean ε₂, smoothed by 0.1 eV, has a peak of 5.3 at 6.4 eV.", "Without the coupling, by the same functional and shift, absorption would reach 1 per μm at 4.45 eV, which is 0.02 eV above its band gap of 4.43 eV; the spread between polarisations would be 0.11 eV; the index at 589 nm would be 2.08; the Abbe number would be 22.7; a film's efficiency would be 0.0%.", "The remaining notes are on the crystal's structure and ground state.", "The ground state's band edges weren't searched for again with spin–orbit coupling, so its gap with that may be too wide.", "Without spin–orbit coupling, a wide gap in r²SCAN of an oxide of Bi is typically within about 10% of the measured edge of absorption."]}, "run_times": {"this_property": ["r²SCAN single point, 2 runs (32 atoms): 9 s (3×3×3 k-mesh) and 20 s (96 k-points) on 16 vCPUs (AMD EPYC).", "HSE06 single point with band energies (32 atoms, 12 k-points, bands at 10 k-points): 41 s on 16 vCPUs (AMD EPYC).", "r²SCAN+SOC single point with band energies (32 atoms, 3×3×3 k-mesh, with a search for the band edges over many further k-points): 34 s on 16 vCPUs (AMD EPYC).", "r²SCAN+SOC single point with independent-particle optics (32 atoms, 24 k-points, 192-point k-mesh for the optics, 478 bands): 11 min on 16 vCPUs (AMD EPYC).", "r²SCAN single point with independent-particle optics, 2 runs (32 atoms, 239 bands): 64 s (36 k-points, 18-point k-mesh for the optics, k·p interpolation between the k-points) and 92 s (24 k-points, 192-point k-mesh for the optics) on 16 vCPUs (AMD EPYC).", "Together these used 4.0 vCPU-hours."]}}